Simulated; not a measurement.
{"formula": "Ti2RhIrAs2", "space_group": "Pm", "property": "effective masses", "method": {"name": "r²SCAN without spin–orbit coupling or phonons, as the bare bands' conductivity masses, averaged over each edge's carriers at 300 K", "program": "The DFT code and BoltzTraP2 26.3.1", "known_error": "We have no test on the edges of a gap that may lie between d levels, whose masses depend strongly on the functional."}, "notes": ["A carrier's mass is the harmonic mean over directions.", "The distance to the next band is the least at one k-point, among the states within 0.1 eV of the edge.", "Spin–orbit coupling on its heavy atoms can change the masses markedly.", "Coordinates of k are in the reciprocal axes of the conventional cell.", "The remaining notes are on the crystal's structure and ground state.", "The gap in r²SCAN is typically 20 to 30% too narrow, by our tests."], "structure": {"cell": {"a": 7.2, "b": 4.158, "c": 13.784, "beta": 100.03}, "sites": [["Ti", "1a", 0, 0, 0], ["Ti", "1a", 0.2481, 0, 0.7498], ["Ti", "1a", 0.4985, 0, 0.5006], ["Ti", "1a", 0.7496, 0, 0.2486], ["Ti", "1b", 0.0017, 0.5, 0.5008], ["Ti", "1b", 0.2491, 0.5, 0.2484], ["Ti", "1b", 0.4999, 0.5, 0.0008], ["Ti", "1b", 0.7517, 0.5, 0.751], ["Rh", "1a", 0.187, 0, 0.5628], ["Rh", "1a", 0.6875, 0, 0.0615], ["Rh", "1a", 0.9373, 0, 0.8132], ["Rh", "1b", 0.1865, 0.5, 0.0616], ["Ir", "1a", 0.4375, 0, 0.3124], ["Ir", "1b", 0.4377, 0.5, 0.813], ["Ir", "1b", 0.688, 0.5, 0.5627], ["Ir", "1b", 0.9373, 0.5, 0.3127], ["As", "1a", 0.1251, 0, 0.3755], ["As", "1a", 0.3745, 0, 0.1239], ["As", "1a", 0.6256, 0, 0.8752], ["As", "1a", 0.8759, 0, 0.6259], ["As", "1b", 0.1239, 0.5, 0.875], ["As", "1b", 0.374, 0.5, 0.625], ["As", "1b", 0.6247, 0.5, 0.375], ["As", "1b", 0.8744, 0.5, 0.1241]], "relaxed_in": "r²SCAN", "starting_structure": "a calculated one from the Open Quantum Materials Database"}, "values": {"electron_mass_mₑ": 0.68, "electron_masses_by_direction_mₑ": {"along [10−1]": 0.69, "across that direction": 0.68}, "electron_density_of_states_mass_mₑ": 1.4, "effective_density_of_conduction_states_at_300_K_per_cm3": 4e+19, "conduction_bottom_at": "zone-boundary point k = (0.5, 0.5, −0.5)", "distance_to_the_next_conduction_band_eV": 0.0, "hole_mass_mₑ": 0.8, "hole_masses_by_direction_mₑ": {"at 15° from c": 0.76, "at 15° from the normal to the bc plane": 0.8, "along b": 0.83}, "hole_density_of_states_mass_mₑ": 2.5, "effective_density_of_valence_states_at_300_K_per_cm3": 1e+20, "valence_top_at": "Γ", "distance_to_the_next_valence_band_eV": 0.0}, "ground_state": {"method": "r²SCAN", "program": "dft", "energy_above_hull_meV_per_atom": 0, "magnetic_order": "none"}, "notes_on_the_results": {"notes": ["The conduction band comes within 0.02 eV of its bottom at Γ too.", "Two bands meet at the conduction bottom, to within 5 meV.", "Three bands meet at the valence top, to within 5 meV."]}, "run_times": {"this_property": ["r²SCAN single point with band energies, 6 runs (24 atoms, 30 k-points): from 34 s (bands at 44 k-points) to 2.9 min (bands at 320 k-points) on 16 vCPUs (AMD EPYC), summing to 12 min.", "BoltzTraP2, band interpolation and Boltzmann transport (24 atoms, 19 bands, 820 irreducible k-points): 37 s on 4 vCPUs (AMD EPYC).", "Together these used 3.1 vCPU-hours."]}}